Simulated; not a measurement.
{"formula": "Hf2RhAl3", "space_group": "P6_3/mmc", "property": "relaxed structure and formation energy", "method": {"name": "r²SCAN", "program": "dft", "known_error": "On alloys and other crystals with few anions or none in our tests, it missed measured formation enthalpies by 0.05 eV per atom and volumes by 1.5% on average. Its competing phases and elements may have used any of our builds. Put on one zero, their energies agreed within 0.13 meV per atom in nine of ten, but about one magnetic run in fifty ended in another state."}, "notes": ["A learned potential took the relaxation's first steps, and DFT finished it. No distortion of lower symmetry was looked for, except any that an order of spins or orbitals brings, so the crystal may be unstable against one.", "The values with spin–orbit coupling rest on a further run, with no atom moved and the spins started along c. All the others leave it out.", "The hull is built from a list of measured and predicted phases of these elements, in the same method. Most of those were relaxed by a learned potential and then loosely by DFT, which in a few left the potential's cell as it was.", "In our tests the cohesive energies of 22 transition metals missed by 0.4 eV per atom on average, and a compound carries its elements' errors in proportion.", "The states at the Fermi level are averaged over about 0.1 eV.", "The formation energy is relative to hcp Hf, fcc Rh and fcc Al.", "r²SCAN can give a metal moments that are too large, or that the real one lacks, and can choose the wrong order."], "caution": "Some of these results are doubtful; see the notes after them.", "values": {"formation_energy_eV_per_atom": -0.742, "energy_above_hull_meV_per_atom": 0, "cohesive_energy_eV_per_atom": 5.57, "band_gap_eV": 0.0, "states_at_fermi_level_per_eV_per_atom": 0.64, "unenhanced_sommerfeld_coefficient_mJ_per_K2_per_mol_of_atoms": 1.51, "density_g_per_cm3": 8.98, "volume_Å3_per_atom": 16.66, "magnetic_order": "ferromagnetic", "kind_of_order_is_decided_in_this_method": true, "net_moment_μB_per_formula_unit": 1.45, "formation_energy_with_spin_orbit_eV_per_atom": -0.744, "band_gap_with_spin_orbit_eV": 0.0, "states_at_fermi_level_with_spin_orbit_per_eV_per_atom": 0.66, "dimensions_of_bonding": 3, "is_polar": false, "nearest_neighbours_Å": {"Rh–Al": 2.59, "Hf–Al": 3.01}, "neighbours": {"Hf": "9 Al (3 at 3.01 and 6 at 3.06 Å), 3 Rh at 3.08 Å and 4 Hf (1 at 3.13 and 3 at 3.21 Å)", "Rh": "6 Al at 2.59 Å and 6 Hf at 3.08 Å [icosahedron]", "Al": "2 Rh at 2.59 Å, 4 Al (2 at 2.61 and 2 at 2.65 Å) and 6 Hf (2 at 3.01 and 4 at 3.06 Å) [icosahedron]"}, "lowest_mixture_of_other_formulas": [{"formula": "Hf6Rh7Al16", "space_group": "Fm-3m", "share_of_atoms": 0.62, "formation_energy_eV_per_atom": -0.862, "structure_is_from": "the Materials Project"}, {"formula": "Hf4Al3", "space_group": "P6/mmm", "share_of_atoms": 0.329, "formation_energy_eV_per_atom": -0.446, "structure_is_from": "the Materials Project"}, {"formula": "HfRhAl", "space_group": "Pnma", "share_of_atoms": 0.051, "formation_energy_eV_per_atom": -0.913, "structure_is_from": "our own calculations"}], "energy_above_that_mixture_meV_per_atom": -14}, "structure": {"cell": {"a": 5.262, "c": 8.337}, "sites": [["Hf", "4f", "1/3", "2/3", 0.0622], ["Rh", "2a", 0, 0, 0], ["Al", "6h", 0.8321, 0.6642, 0.25]], "relaxed_in": "r²SCAN", "before_relaxation": {"source": "a calculated one from the Alexandria database", "space_group": "P6_3/mmc", "cell": {"a": 5.285, "c": 8.371}, "sites": [["Hf", "4f", "1/3", "2/3", 0.0638], ["Rh", "2a", 0, 0, 0], ["Al", "6h", 0.8316, 0.6632, 0.25]]}}, "notes_on_the_results": {"notes": ["Learned potentials relaxed some other structures of this formula and put them higher, and DFT didn't calculate them, so one may still be lower. The nearest is in space group R-3m, and is estimated to lie about 15 meV per atom higher.", "The relaxed crystal is itself among the listed phases, one from Alexandria."]}, "run_times": {"relaxation_and_ground_state": ["The learned potential PET-MAD, first guess at the structure, which DFT may not use (12 atoms): 15 s on 4 vCPUs (AMD EPYC).", "r²SCAN single point, 9 runs (12 atoms): from 10 s (75 k-points, spin-polarised) to 43 s (245 k-points, spin-polarised, light settings) on 4 vCPUs (Intel Xeon), summing to 4.0 min.", "r²SCAN single point, 5 runs (spin-polarised): from 15 s (12 atoms, 600 k-points) to 39 s (24 atoms, 120 k-points, light settings) on 16 vCPUs (Intel Xeon), summing to 2.3 min.", "r²SCAN relaxation, 2 runs (12 atoms, 245 k-points, 5 steps): 10 s (spin-polarised) and 17 s on 16 vCPUs (Intel Xeon).", "r²SCAN single point (12 atoms, 245 k-points, spin-polarised, light settings): 3.8 min on 4 vCPUs (Intel Xeon).", "r²SCAN single point with band energies (12 atoms, 600 k-points, bands at 125 k-points, spin-polarised): 13 s on 16 vCPUs (AMD EPYC).", "r²SCAN single point with density of states (12 atoms, 144 k-points, 1,152-point k-mesh for the density of states, spin-polarised): 8 s on 16 vCPUs (AMD EPYC).", "r²SCAN+SOC single point with density of states (12 atoms, 144 k-points, 1,152-point k-mesh for the density of states): 67 s on 16 vCPUs (Intel Xeon).", "Together these used 1.7 vCPU-hours."]}}